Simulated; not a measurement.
{"formula": "Na3La2YSe6", "space_group": "C2/m", "property": "refractive index and optical absorption", "method": {"name": "r²SCAN+rVV10 by independent particles, moved to HSE06's gap, without excitons, local fields, phonons or spin–orbit coupling", "program": "dft", "known_error": "In our tests on 54 crystals with direct gaps over 1.2 eV, it missed the refractive index measured below the gap by 3% on average, while Abbe numbers were about a quarter too high, and absorption near the edge was often only half the measured."}, "notes": ["r²SCAN+rVV10 misplaces the f levels of La, so the transitions from or to them are unreliable.", "The onsets share the error of HSE06's gap. In our tests on 150 semiconductors to which it gave 1 to 4 eV, HSE06 missed the measured gap by 0.3 eV on average, and was up to about 1 eV too narrow in ionic ones.", "Coordinates of k are in the reciprocal axes of the conventional cell.", "The remaining notes are on the crystal's structure and ground state.", "The gap in r²SCAN+rVV10 is typically 20 to 30% too narrow, by our tests."], "caution": "Some of these results are doubtful; see the notes after them.", "structure": {"cell": {"a": 18.441, "b": 4.269, "c": 8.456, "beta": 102.3}, "sites": [["Na", "2a", 0, 0, 0], ["Na", "4i", 0.3337, 0, 0.6672], ["La", "4i", 0.3352, 0, 0.171], ["Y", "2c", 0, 0, 0.5], ["Se", "4i", 0.16, 0, 0.5798], ["Se", "4i", 0.168, 0, 0.0796], ["Se", "4i", 0.5004, 0, 0.2673]], "relaxed_in": "r²SCAN+rVV10", "starting_structure": "a calculated one from the Alexandria database"}, "values": {"refractive_index_at_long_wavelengths": 2.36, "electronic_permittivity": 5.55, "refractive_index_at_589_nm": 2.52, "refractive_index_at_589_nm_by_polarisation": {"at 36° from c": 2.41, "along b": 2.57, "at 48° from a": 2.58}, "birefringence_at_long_wavelengths": 0.127, "birefringence_at_589_nm": 0.166, "abbe_number": 10, "onset_of_direct_absorption_at_1_per_μm_eV": 3.36, "onset_above_band_gap_eV": 0.6, "onset_of_direct_absorption_at_10_per_μm_eV": 3.45, "direct_absorption_at_589_nm_per_μm": 0, "efficiency_of_an_ideal_solar_cell_0.5_μm_thick_by_direct_absorption_percent": 1.8}, "ground_state": {"method": "r²SCAN+rVV10", "program": "dft", "energy_above_hull_meV_per_atom": 8, "magnetic_order": "none"}, "notes_on_the_results": {"notes": ["Every transition is moved up by 0.40 eV, which makes the least direct gap 2.90 eV, as in HSE06. The band gap in HSE06 is 2.77 eV, and without phonons nothing is absorbed between the two.", "The transition across r²SCAN+rVV10's least direct gap, at a point near k = (0.5, 0, 0.07), is forbidden or nearly so: its Kane energy 2|p|²/m is under 0.01 eV. The first transition at that point whose mean Kane energy is 1 eV or more lies 0.63 eV higher.", "Direct absorption that is under 1 per μm, but can still matter in a thick piece, begins at the least direct gap of 2.90 eV.", "The polarisations' onsets lie close together: their spread, from where one reaches 1 per μm to where all do, is 0.05 eV.", "Up to 10 eV, the mean ε₂, smoothed by 0.1 eV, has peaks of 8.1 at 3.9 eV and 9.1 at 6.5 eV.", "Sunlight (AM1.5G) offers 3.4 mA/cm² above the band gap of 2.77 eV, of which a film 500 nm thick on a mirror, with no reflection at its front, absorbs 0.8 by direct transitions. With only the radiative loss of a perfect absorber with that gap, a film's efficiency would be 1.8%.", "Spin–orbit coupling, which is left out, narrows the band gap by 0.09 eV, and may move the onsets by as much."]}, "run_times": {"this_property": ["HSE06 single point with band energies (12 atoms, 36 k-points, bands at 7 k-points): 24 s on 16 vCPUs (AMD EPYC).", "r²SCAN+rVV10 single point with independent-particle optics (12 atoms, 60 k-points, 30-point k-mesh for the optics, 166 bands, k·p interpolation between the k-points): 2.6 min on 4 vCPUs (Intel Xeon).", "r²SCAN+rVV10 single point with independent-particle optics (12 atoms, 60 k-points, 1 k-point for the optics, 51 empty bands): 42 s on 4 vCPUs (Intel Xeon).", "Together these used 20 vCPU-minutes."]}}